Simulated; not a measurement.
{"formula": "ZnSc2O4", "space_group": "Fd-3m", "property": "point defect", "of": {"defect": "Li on Zn's site"}, "method": {"name": "r²SCAN supercell at one k-point, searched from several starting structures in PBEsol, corrected for its size, and set against HSE06's band edges", "program": "VASP 6.6.1, with our DFT code for the band edges and the permittivity, and pydefect 0.10.1 for the correction", "known_error": "Twenty-four acceptors' levels were 0.26 eV from measured ones on average, and mostly too deep, and localised holes were up to 0.8 eV too deep; formation energies were 0.5 eV off for Schottky and Frenkel pairs, nearly all in halides, and a like calculation of neutral oxygen vacancies was 0.8 eV off."}, "notes": ["Charges from +1 to −1 were calculated, in a supercell of 84 atoms whose images lie 10.7 Å apart. There, at one mean-value k-point, away from Γ, VASP relaxed nine defect structures with PBEsol, and then, with r²SCAN, the best at each charge that the defect held. A relaxation stops, often at its first step in the second functional, once it is predicted to gain under 4 meV more in the first or 8 meV in the second, and that gain is counted. One that runs out of steps may have up to 50 meV left. The size correction (after Kumagai and Oba) uses a static permittivity of 15.5.", "The remaining notes are on the crystal's structure and ground state.", "The gap in r²SCAN is typically 20 to 30% too narrow, by our tests."], "caution": "Some of these results are doubtful; see the notes after them.", "structure": {"origin_choice": 2, "cell": {"a": 8.727}, "sites": [["Zn", "8a", 0.125, 0.125, 0.125], ["Sc", "16d", 0.5, 0.5, 0.5], ["O", "32e", 0.2587, 0.2587, 0.2587]], "relaxed_in": "r²SCAN", "starting_structure": "a calculated one from the Open Quantum Materials Database"}, "values": {"host_band_gap_eV": 4.88, "stable_charges": [1, 0, -1], "transition_levels": [{"charges": "+1/0", "above_valence_band_eV": null, "below_conduction_band_eV": null}, {"charges": "0/-1", "above_valence_band_eV": 0.44, "below_conduction_band_eV": 4.44, "kind": "hole localised at the defect"}], "formation_energy_with_fermi_level_at_valence_band_top_eV": {"+1": 2.12, "0": 2.26, "-1": 2.7}, "formation_energy_with_fermi_level_in_mid_gap_eV": 0.26, "growth_for_these_energies": {"favours_the_defect": "most", "chemical_potentials_from_elements_at_0_K_eV": {"Li": -2.8, "Zn": -2.17}, "in_equilibrium_with": ["the phases into which the crystal would decompose, in its place", "O₂ gas at 1000 K and 1 bar", "solid Sc₂O₃ from the Materials Project", "solid ZnO from the Materials Project", "solid LiScO₂ from the Materials Project"]}, "unpaired_electrons": {"+1": 0, "0": 1, "-1": 0}, "capture_of_a_carrier": {"charge_before": 0, "captures": "electron", "zero_phonon_line_eV": 4.44, "relaxation_energy_eV": 1.02, "mean_phonon_energy_meV": 60, "huang_rhys_factor": 17.0, "classical_barrier_to_nonradiative_capture_eV": 2.88, "emission_peak_if_radiative_eV": 3.42, "emission_width_at_300_K_eV": 0.64}}, "ground_state": {"method": "r²SCAN", "program": "our DFT code", "energy_above_hull_meV_per_atom": 41, "magnetic_order": "none"}, "notes_on_the_results": {"notes": ["Aligned by the mean electrostatic potential, HSE06's valence-band top lies 0.75 eV below r²SCAN's, and its conduction-band bottom 0.47 eV above r²SCAN's, whose gap is 3.66 eV with the supercell's settings. Unless it is said below, a deep level stays put while those edges move, so its depth changes by that edge's shift.", "The level (+1/0) isn't settled, since if the localised hole comes out too deep, it comes out too near the valence band. The crossing (+1/−1) doesn't depend on that, and lies 0.29 eV above the valence-band top. At the level (0/−1) the hole is localised on a single O (one with 1 Li and 3 Sc neighbours). Its energy is taken from the orbital that it empties, in the distorted cell with that orbital filled, since r²SCAN would spread it out, and moves with the valence-band top from r²SCAN to HSE06.", "At a charge of −1, it has 4 O at 2.09 to 2.13 Å, where Zn had 4 O at 2.02 Å. At a charge of +1, it has 4 O at 1.98 to 2.18 Å, where Zn had 4 O at 2.02 Å, and lies 0.3 Å off the site, and 2 O atoms have moved 0.8 to 0.9 Å off their sites, and two O have formed a bond of 1.52 Å. At a charge of 0 the defect has the localised hole. 61% of its orbital is on one O, with 10% on another O nearby. The first O's 3 bonds to Sc, of 2.05 Å, lengthen by 0.08 Å, and its bond to Li, of 2.09 Å, lengthens by 0.41 Å.", "These energies put the crystal 41 meV per atom above its competing phases of other formulas, so it is taken as level with them, which narrows the chemical potentials' range or fixes them.", "At a charge of 0 the defect can capture an electron from the conduction-band bottom, which frees 4.44 eV. The atoms then move, by 1.9 amu^½ Å in mass-weighted distance, and give 1.02 eV to phonons, so the emission peaks at 3.42 eV. Of that relaxation, 0.33 eV is the correction for the cell's size, mostly for the ions' polarisation beyond it. The motion and its forces are only those within the cell. By the forces that set off that motion, the phonons' mean energy is 60 meV, and so the Huang–Rhys factor is 17. That makes the band 0.58 eV wide at half its height in the cold, and 0.64 eV at 300 K. The two states' parabolas cross 2.9 eV up, which is the classical barrier to capture without light. Any error in HSE06's gap passes into these energies. Stiff modes rule the phonons' mean energy, so the Huang–Rhys factor is a lower bound. In our tests in GaN, this method's emission peaks were 0.15 to 0.9 eV too low.", "These numbers aren't settled, and are only for information. Counted from the valence-band top, the runs put the level (+1/0) at 0.15 eV.", "O₂ is taken as no richer than at 1000 K and 1 bar, and all else is at 0 K. With the Fermi level less than 2.18 eV below the conduction-band bottom its energy is below zero, so it would form until it had pushed the Fermi level back.", "The charge 0 is stable by only 0.14 eV, which is within this method's error, so it may not be stable at all. This Li has no valence electron left to give once the defect's charge is −1, so at +1 the further holes are on the host's atoms. Only the nearest neighbours are listed, so longer bonds may be left out. HSE06 often makes so wide a gap too narrow, by a few tenths of an eV or, in the widest, by over 2 eV, so levels may lie further from one edge or both than is given, and one just inside the true gap may be missed. The edges' error also passes into the formation energies of charged states, and of those with a shallow or localised carrier."]}, "run_times": {"this_property": ["Our DFT code, r²SCAN single point (14 atoms, 4×4×4 k-mesh): 3 s on 4 vCPUs (AMD EPYC 9R45).", "Our DFT code, HSE06 single point (14 atoms, 3×3×3 k-mesh): 9 s on 16 vCPUs (AMD EPYC).", "Our DFT code, r²SCAN single point with band energies (14 atoms, 5×5×5 k-mesh, bands at 4 k-points): 6 s on 4 vCPUs (Intel Xeon Platinum 8375C).", "Our DFT code, r²SCAN DFPT Γ-point phonons, permittivity and Born charges with their ground state (14 atoms, 4×4×4 k-mesh, further k-points of its own for the field's response): 87 s on 4 vCPUs (Intel Xeon Platinum 8375C).", "pydefect, finite-size charge corrections, 11 runs: 2 to 3 s each on 4 vCPUs (AMD EPYC), summing to 27 s.", "Its runs, timed or not, include those on the perfect crystal, and any on an element, but not those behind its hull of competing phases."]}}